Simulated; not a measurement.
{"formula": "Fe3In2S2", "space_group": "R-3m", "property": "relaxed structure and formation energy", "method": {"name": "r²SCAN", "program": "dft", "known_error": "On magnetic metals in our tests, it missed measured formation enthalpies by 0.08 eV per atom and volumes by 2% on average. Its competing phases and elements may have used any of our builds. Put on one zero, their energies agreed within 0.13 meV per atom in nine of ten, but about one magnetic run in fifty ended in another state."}, "notes": ["A learned potential took the relaxation's first steps, and DFT finished it. No distortion of lower symmetry was looked for, except any that an order of spins or orbitals brings, so the crystal may be unstable against one.", "The hull is built from a list of measured and predicted phases of these elements, in the same method. Most of those were relaxed by a learned potential and then loosely by DFT, which in a few left the potential's cell as it was.", "In our tests the cohesive energies of 22 transition metals missed by 0.4 eV per atom on average, and a compound carries its elements' errors in proportion.", "The states at the Fermi level are averaged over about 0.1 eV.", "A label such as In1 counts that element's sites, in the structure's order.", "Our list of phases has no other structure of this formula, so none was compared.", "r²SCAN can give a metal moments that are too large, or that the real one lacks, and can choose the wrong order.", "r²SCAN puts the magnetic metals Cr, Fe and Co too low in energy beside many of their compounds, so this crystal's energy above the hull may be too high."], "values": {"formation_energy_eV_per_atom": -0.258, "energy_above_hull_meV_per_atom": 145, "cohesive_energy_eV_per_atom": 3.79, "band_gap_eV": 0.0, "states_at_fermi_level_per_eV_per_atom": 0.54, "unenhanced_sommerfeld_coefficient_mJ_per_K2_per_mol_of_atoms": 1.27, "density_g_per_cm3": 6.4, "volume_Å3_per_atom": 17.09, "magnetic_order": "ferromagnetic", "kind_of_order_is_decided_in_this_method": true, "net_moment_μB_per_formula_unit": 7.18, "dimensions_of_bonding": 3, "is_polar": false, "nearest_neighbours_Å": {"Fe–S": 2.24, "Fe–In": 2.7}, "neighbours": {"Fe": "2 S at 2.24 Å (180° apart), 4 Fe at 2.70 Å and 4 In (2 at 2.70 and 2 at 2.84 Å)", "In1": "6 Fe at 2.84 Å and 6 S at 3.20 Å", "In2": "6 Fe at 2.70 Å and 2 S at 3.14 Å [6 more S at 3.51 Å]", "S": "3 Fe at 2.24 Å and 4 In (1 at 3.14 and 3 at 3.20 Å)"}, "shortest_distances_of_other_pairs_Å": {"In–In": 3.92}, "lowest_mixture_of_other_formulas": [{"formula": "InS", "space_group": "P6_3/mmc", "share_of_atoms": 0.571, "formation_energy_eV_per_atom": -0.707, "structure_is_by_analogy": true}, {"formula": "Fe", "share_of_atoms": 0.429}], "energy_above_that_mixture_meV_per_atom": 145}, "structure": {"cell": {"a": 5.392, "c": 14.25}, "sites": [["Fe", "9d", 0.5, 0, 0.5], ["In", "3a", 0, 0, 0], ["In", "3b", 0, 0, 0.5], ["S", "6c", 0, 0, 0.2799]], "relaxed_in": "r²SCAN", "before_relaxation": {"source": "a calculated one from the Alexandria database", "space_group": "R-3m", "cell": {"a": 5.352, "c": 14.127}, "sites": [["Fe", "9d", 0.5, 0, 0.5], ["In", "3a", 0, 0, 0], ["In", "3b", 0, 0, 0.5], ["S", "6c", 0, 0, 0.2781]]}}, "notes_on_the_results": {"notes": ["Through its 6 S, In1 shares edges with 6 In, and corners with 6 In (In–S–In 76°). Through its 2 S, In2 shares corners with 6 In (In–S–In 76°). That count leaves out Fe.", "The formation energy is relative to ferromagnetic bcc Fe, tetragonal In and orthorhombic S₈.", "The InS in the mixture lies 5 meV per atom below a measured form, which is in space group Pnnm (COD 1540925).", "The relaxed crystal is itself among the listed phases, one built by analogy."]}, "run_times": {"relaxation_and_ground_state": ["The learned potential PET-OMat, first guess at the structure, which DFT may not use (7 atoms): 10 s on 4 vCPUs (Intel Xeon).", "r²SCAN single point, 7 runs: from 8 s (7 atoms, 432 k-points, light settings) to 28 s (7 atoms, 800 k-points, spin-polarised) on 4 vCPUs (AMD EPYC), summing to 1.8 min.", "r²SCAN single point, 10 runs (spin-polarised): from 8 s (14 atoms, 256 k-points, light settings) to 23 s (28 atoms, 200 k-points) on 16 vCPUs (AMD EPYC), summing to 2.8 min.", "r²SCAN relaxation, 6 runs (spin-polarised): from 11 s (7 atoms, 7×7×7 k-mesh, 7 steps) to 43 s (14 atoms, 168 k-points, 9 steps) on 16 vCPUs (AMD EPYC), summing to 2.0 min.", "r²SCAN single point with band energies (7 atoms, 800 k-points, bands at 189 k-points, spin-polarised): 23 s on 16 vCPUs (AMD EPYC).", "Together these used 91 vCPU-minutes."]}}